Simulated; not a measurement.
{"series": "The ions of OsX, in the gas", "what_changes": "the ligand X", "about": "These values are gathered from the members' own records, and the series may have further members that aren't given here. A pair of members is compared in the methods that have both. The methods disagree on it if two put it in opposite orders, each by more than any stated margin, and it's otherwise too close to tell if one is within that margin. Signs are counted likewise. A percentage is null where the mean size is within the margin. Agreement between methods doesn't show that they're right.", "quantities": [{"quantity": "the vertical ionisation energy, in eV", "methods_and_checks": ["Single points in PySCF, in a triple-zeta basis with diffuse functions (quadruple zeta for CCSD(T)), on ωB97X-D3(BJ) structures, with a shared spin–orbit shift and, unless the value is vertical, zero-point energy. A member may never have been made. The check that follows covers only the members that are marked as within it. On 24 measured vertical ionisation energies of transition metals' compounds (d⁰ and d¹⁰ halides and oxides, metallocenes and two carbonyls), ωB97M-V is off by a mean of 0.22 eV (2.3%), which passes the limit of 5% that was set beforehand, as do its trends."], "members": [{"member": "OsCp (X = Cp)", "note": "It's within the check. OsCp keeps 2 imaginary modes, of up to 76i cm⁻¹, which pushing the atoms that way didn't remove.", "ωB97M-V": 5.96, "PBE0-D3(BJ)": 6.09, "r²SCAN-D4": 6.21, "B2GP-PLYP-D3(BJ)": 6.05, "CCSD(T)": 6.16}, {"member": "OsH (X = H)", "ωB97M-V": 8.34, "PBE0-D3(BJ)": 8.11, "r²SCAN-D4": 8.16, "B2GP-PLYP-D3(BJ)": 8.23, "CCSD(T)": 8.14}, {"member": "OsMe (X = Me)", "ωB97M-V": 7.81, "PBE0-D3(BJ)": 7.64, "r²SCAN-D4": 7.76, "B2GP-PLYP-D3(BJ)": 7.79, "CCSD(T)": 7.78}, {"member": "OsF (X = F)", "note": "The spin–orbit shift, which is only rough for a transition metal's ions, is 0.33 eV for this value.", "ωB97M-V": 8.93, "PBE0-D3(BJ)": 8.83, "r²SCAN-D4": 8.99, "B2GP-PLYP-D3(BJ)": 8.91, "CCSD(T)": 8.91}, {"member": "OsCl (X = Cl)", "note": "The spin–orbit shift, which is only rough for a transition metal's ions, is 0.31 eV for this value.", "ωB97M-V": 8.62, "PBE0-D3(BJ)": 8.5, "r²SCAN-D4": 8.65, "B2GP-PLYP-D3(BJ)": 8.61, "CCSD(T)": 8.59}, {"member": "OsBr (X = Br)", "note": "The spin–orbit shift, which is only rough for a transition metal's ions, is 0.30 eV for this value.", "ωB97M-V": 8.47, "PBE0-D3(BJ)": 8.32, "r²SCAN-D4": 8.46, "B2GP-PLYP-D3(BJ)": 8.43, "CCSD(T)": 8.41}, {"member": "OsI (X = I)", "note": "The spin–orbit shift, which is only rough for a transition metal's ions, is 0.30 eV for this value. The lowest state of OsI⁺ at the neutral's structure differs from the neutral's by more than one electron's orbital, so a spectrum's first strong band may be another's. Its own record has more doubts.", "ωB97M-V": 8.33, "PBE0-D3(BJ)": 8.07, "r²SCAN-D4": 8.22, "B2GP-PLYP-D3(BJ)": 8.13, "CCSD(T)": 8.07}, {"member": "Os(OH) (X = OH, hydroxo)", "note": "The spin–orbit shift, which is only rough for a transition metal's ions, is 0.31 eV for this value.", "ωB97M-V": 8.43, "PBE0-D3(BJ)": 8.31, "r²SCAN-D4": 8.42, "B2GP-PLYP-D3(BJ)": 8.42, "CCSD(T)": 8.44}], "agreement": {"margin": 0.05, "all methods": {"on_each_member's_sign": {"agree": 8, "disagree": 0}, "on_each_pair's_order": {"agree": 26, "disagree": 1, "too_close_to_tell": 1}}, "PBE0-D3(BJ) against ωB97M-V": {"on_each_member's_sign": {"agree": 8, "disagree": 0}, "on_each_pair's_order": {"agree": 26, "disagree": 0, "too_close_to_tell": 2}, "mean_difference": -0.127, "mean_absolute_difference_as_percent_of_the_mean_size": 2.0, "mean_absolute_difference_in_changes_between_members_as_percent_of_their_mean_size": 14.0}, "r²SCAN-D4 against ωB97M-V": {"on_each_member's_sign": {"agree": 8, "disagree": 0}, "on_each_pair's_order": {"agree": 26, "disagree": 0, "too_close_to_tell": 2}, "mean_difference": -0.0025, "mean_absolute_difference_as_percent_of_the_mean_size": 1.1, "mean_absolute_difference_in_changes_between_members_as_percent_of_their_mean_size": 16.2}, "B2GP-PLYP-D3(BJ) against ωB97M-V": {"on_each_member's_sign": {"agree": 8, "disagree": 0}, "on_each_pair's_order": {"agree": 26, "disagree": 0, "too_close_to_tell": 2}, "mean_difference": -0.04, "mean_absolute_difference_as_percent_of_the_mean_size": 0.8, "mean_absolute_difference_in_changes_between_members_as_percent_of_their_mean_size": 10.3}, "CCSD(T) against ωB97M-V": {"on_each_member's_sign": {"agree": 8, "disagree": 0}, "on_each_pair's_order": {"agree": 26, "disagree": 0, "too_close_to_tell": 2}, "mean_difference": -0.0487, "mean_absolute_difference_as_percent_of_the_mean_size": 1.2, "mean_absolute_difference_in_changes_between_members_as_percent_of_their_mean_size": 17.3}}}, {"quantity": "the adiabatic ionisation energy, in eV", "methods_and_checks": ["Single points in PySCF, in a triple-zeta basis with diffuse functions (quadruple zeta for CCSD(T)), on ωB97X-D3(BJ) structures, with a shared spin–orbit shift and, unless the value is vertical, zero-point energy. A member may never have been made. Each ion has the lowest form that any start reached. Other isomers weren't searched for, and may lie lower. The check that follows covers only the members that are marked as within it. On 23 measured adiabatic ionisation energies of transition metals' compounds (small oxides, carbonyls, Cp compounds and three monofluorides), ωB97M-V is off by a mean of 0.22 eV (2.9%), which passes the limit of 5% that was set beforehand, as do its trends."], "members": [{"member": "OsCp (X = Cp)", "note": "OsCp keeps 2 imaginary modes, of up to 76i cm⁻¹, which pushing the atoms that way didn't remove.", "ωB97M-V": 6.03, "PBE0-D3(BJ)": 6.13, "r²SCAN-D4": 6.25, "B2GP-PLYP-D3(BJ)": 6.11, "CCSD(T)": 6.22}, {"member": "OsH (X = H)", "ωB97M-V": 8.34, "PBE0-D3(BJ)": 8.11, "r²SCAN-D4": 8.16, "B2GP-PLYP-D3(BJ)": 8.24, "CCSD(T)": 8.14}, {"member": "OsMe (X = Me)", "ωB97M-V": 7.84, "PBE0-D3(BJ)": 7.68, "r²SCAN-D4": 7.79, "B2GP-PLYP-D3(BJ)": 7.83, "CCSD(T)": 7.82}, {"member": "OsF (X = F)", "note": "The spin–orbit shift, which is only rough for a transition metal's ions, is 0.33 eV for this value.", "ωB97M-V": 8.92, "PBE0-D3(BJ)": 8.81, "r²SCAN-D4": 8.97, "B2GP-PLYP-D3(BJ)": 8.9, "CCSD(T)": 8.9}, {"member": "OsCl (X = Cl)", "note": "The spin–orbit shift, which is only rough for a transition metal's ions, is 0.32 eV for this value.", "ωB97M-V": 8.62, "PBE0-D3(BJ)": 8.49, "r²SCAN-D4": 8.63, "B2GP-PLYP-D3(BJ)": 8.6, "CCSD(T)": 8.59}, {"member": "OsBr (X = Br)", "note": "The spin–orbit shift, which is only rough for a transition metal's ions, is 0.30 eV for this value.", "ωB97M-V": 8.47, "PBE0-D3(BJ)": 8.32, "r²SCAN-D4": 8.45, "B2GP-PLYP-D3(BJ)": 8.42, "CCSD(T)": 8.42}, {"member": "OsI (X = I)", "note": "The spin–orbit shift, which is only rough for a transition metal's ions, is 0.34 eV for this value. In r²SCAN-D4, OsI slid away from the electronic state that it started in.", "ωB97M-V": 8.24, "PBE0-D3(BJ)": 8.14, "r²SCAN-D4": 8.19, "B2GP-PLYP-D3(BJ)": 8.12, "CCSD(T)": 8.1}, {"member": "Os(OH) (X = OH, hydroxo)", "ωB97M-V": 8.37, "PBE0-D3(BJ)": 8.25, "r²SCAN-D4": 8.37, "B2GP-PLYP-D3(BJ)": 8.37, "CCSD(T)": 8.41}], "agreement": {"margin": 0.05, "all methods": {"on_each_member's_sign": {"agree": 8, "disagree": 0}, "on_each_pair's_order": {"agree": 25, "disagree": 0, "too_close_to_tell": 3}}, "PBE0-D3(BJ) against ωB97M-V": {"on_each_member's_sign": {"agree": 8, "disagree": 0}, "on_each_pair's_order": {"agree": 26, "disagree": 0, "too_close_to_tell": 2}, "mean_difference": -0.112, "mean_absolute_difference_as_percent_of_the_mean_size": 1.7, "mean_absolute_difference_in_changes_between_members_as_percent_of_their_mean_size": 11.0}, "r²SCAN-D4 against ωB97M-V": {"on_each_member's_sign": {"agree": 8, "disagree": 0}, "on_each_pair's_order": {"agree": 26, "disagree": 0, "too_close_to_tell": 2}, "mean_difference": -0.0025, "mean_absolute_difference_as_percent_of_the_mean_size": 0.9, "mean_absolute_difference_in_changes_between_members_as_percent_of_their_mean_size": 14.1}, "B2GP-PLYP-D3(BJ) against ωB97M-V": {"on_each_member's_sign": {"agree": 8, "disagree": 0}, "on_each_pair's_order": {"agree": 26, "disagree": 0, "too_close_to_tell": 2}, "mean_difference": -0.03, "mean_absolute_difference_as_percent_of_the_mean_size": 0.6, "mean_absolute_difference_in_changes_between_members_as_percent_of_their_mean_size": 8.1}, "CCSD(T) against ωB97M-V": {"on_each_member's_sign": {"agree": 8, "disagree": 0}, "on_each_pair's_order": {"agree": 25, "disagree": 0, "too_close_to_tell": 3}, "mean_difference": -0.0287, "mean_absolute_difference_as_percent_of_the_mean_size": 1.1, "mean_absolute_difference_in_changes_between_members_as_percent_of_their_mean_size": 15.0}}}, {"quantity": "the adiabatic electron affinity, in eV", "methods_and_checks": ["Single points in PySCF, in a triple-zeta basis with diffuse functions (quadruple zeta for CCSD(T)), on ωB97X-D3(BJ) structures, with a shared spin–orbit shift and, unless the value is vertical, zero-point energy. A member may never have been made. Each ion has the lowest form that any start reached. Other isomers weren't searched for, and may lie lower. The check that follows covers only the members that are marked as within it. On 36 measured adiabatic electron affinities of transition metals' compounds (mostly oxides and carbonyls, with only two halides), ωB97M-V is off by a mean of 0.20 eV (9.8%), which passes the limit of 12% that was set beforehand, as do its trends."], "members": [{"member": "OsCp (X = Cp)", "note": "OsCp keeps 2 imaginary modes, of up to 76i cm⁻¹, which pushing the atoms that way didn't remove. The quintet of OsCp⁻ lies too close to its triplet to be sure of its spin.", "ωB97M-V": 0.73, "PBE0-D3(BJ)": 0.74, "r²SCAN-D4": 0.84, "B2GP-PLYP-D3(BJ)": 0.74, "CCSD(T)": 0.74}, {"member": "OsH (X = H)", "note": "The quintet of OsH⁻ lies too close to its triplet to be sure of its spin. In the reference determinant of CCSD(T), OsH⁻ is a mixture of spins (⟨S²⟩ is 2.25, against 2.00 for a pure triplet), which makes CCSD(T) and B2GP-PLYP-D3(BJ) less sure.", "ωB97M-V": 0.76, "PBE0-D3(BJ)": 0.92, "r²SCAN-D4": 1.02, "B2GP-PLYP-D3(BJ)": 0.76, "CCSD(T)": 0.97}, {"member": "OsMe (X = Me)", "note": "The quintet of OsMe⁻ lies too close to its triplet to be sure of its spin. In the reference determinant of B2GP-PLYP-D3(BJ), OsMe⁻ is a mixture of spins (⟨S²⟩ is 2.32, against 2.00 for a pure triplet), which makes B2GP-PLYP-D3(BJ) less sure.", "ωB97M-V": 0.94, "PBE0-D3(BJ)": 1.03, "r²SCAN-D4": 1.08, "B2GP-PLYP-D3(BJ)": 0.95, "CCSD(T)": 1.11}, {"member": "OsF (X = F)", "note": "The spin–orbit shift, which is only rough for a transition metal's ions, is 0.33 eV for this value.", "ωB97M-V": 1.6, "PBE0-D3(BJ)": 1.63, "r²SCAN-D4": 1.61, "B2GP-PLYP-D3(BJ)": 1.64, "CCSD(T)": 1.79}, {"member": "OsCl (X = Cl)", "note": "The spin–orbit shift, which is only rough for a transition metal's ions, is 0.30 eV for this value.", "ωB97M-V": 1.72, "PBE0-D3(BJ)": 1.73, "r²SCAN-D4": 1.77, "B2GP-PLYP-D3(BJ)": 1.75, "CCSD(T)": 1.91}, {"member": "OsBr (X = Br)", "note": "The spin–orbit shift, which is only rough for a transition metal's ions, is 0.30 eV for this value.", "ωB97M-V": 1.78, "PBE0-D3(BJ)": 1.8, "r²SCAN-D4": 1.84, "B2GP-PLYP-D3(BJ)": 1.81, "CCSD(T)": 1.97}, {"member": "OsI (X = I)", "note": "The spin–orbit shift, which is only rough for a transition metal's ions, is 0.30 eV for this value. In r²SCAN-D4, OsI slid away from the electronic state that it started in.", "ωB97M-V": 1.78, "PBE0-D3(BJ)": 1.88, "r²SCAN-D4": 1.89, "B2GP-PLYP-D3(BJ)": 1.91, "CCSD(T)": 2.03}, {"member": "Os(OH) (X = OH, hydroxo)", "ωB97M-V": 1.07, "PBE0-D3(BJ)": 1.07, "r²SCAN-D4": 1.06, "B2GP-PLYP-D3(BJ)": 1.06, "CCSD(T)": 1.24}], "agreement": {"margin": 0.05, "all methods": {"on_each_member's_sign": {"agree": 8, "disagree": 0}, "on_each_pair's_order": {"agree": 24, "disagree": 0, "too_close_to_tell": 4}}, "PBE0-D3(BJ) against ωB97M-V": {"on_each_member's_sign": {"agree": 8, "disagree": 0}, "on_each_pair's_order": {"agree": 25, "disagree": 0, "too_close_to_tell": 3}, "mean_difference": 0.0525, "mean_absolute_difference_as_percent_of_the_mean_size": 4.0, "mean_absolute_difference_in_changes_between_members_as_percent_of_their_mean_size": 11.9}, "r²SCAN-D4 against ωB97M-V": {"on_each_member's_sign": {"agree": 8, "disagree": 0}, "on_each_pair's_order": {"agree": 24, "disagree": 0, "too_close_to_tell": 4}, "mean_difference": 0.0913, "mean_absolute_difference_as_percent_of_the_mean_size": 7.2, "mean_absolute_difference_in_changes_between_members_as_percent_of_their_mean_size": 18.1}, "B2GP-PLYP-D3(BJ) against ωB97M-V": {"on_each_member's_sign": {"agree": 8, "disagree": 0}, "on_each_pair's_order": {"agree": 26, "disagree": 0, "too_close_to_tell": 2}, "mean_difference": 0.03, "mean_absolute_difference_as_percent_of_the_mean_size": 2.5, "mean_absolute_difference_in_changes_between_members_as_percent_of_their_mean_size": 8.2}, "CCSD(T) against ωB97M-V": {"on_each_member's_sign": {"agree": 8, "disagree": 0}, "on_each_pair's_order": {"agree": 26, "disagree": 0, "too_close_to_tell": 2}, "mean_difference": 0.172, "mean_absolute_difference_as_percent_of_the_mean_size": 13.3, "mean_absolute_difference_in_changes_between_members_as_percent_of_their_mean_size": 12.7}}}, {"quantity": "the peak of the total cross section for ionisation by electrons, in Å²", "methods_and_checks": ["The binary-encounter-Bethe (BEB) model, on PySCF's Hartree–Fock orbitals with its threshold moved to DFT's ionisation energy, or on G₀W₀'s levels from ωB97X-D3(BJ). Both have core potentials beyond Ne. On 1 measured peak cross section of a transition metal's compound, BEB on Hartree–Fock's levels is off by 0.30 Å² (2.0%), but that is too few to judge."], "members": [{"member": "OsCp (X = Cp)", "note": "OsCp keeps 2 imaginary modes, of up to 76i cm⁻¹, which pushing the atoms that way didn't remove.", "BEB on Hartree–Fock's levels": 17.2, "BEB on G₀W₀'s levels": 20.1}, {"member": "OsH (X = H)", "BEB on Hartree–Fock's levels": 6.55, "BEB on G₀W₀'s levels": 8.09}, {"member": "OsMe (X = Me)", "BEB on Hartree–Fock's levels": 9.43, "BEB on G₀W₀'s levels": 11.3}, {"member": "OsF (X = F)", "BEB on Hartree–Fock's levels": 6.31, "BEB on G₀W₀'s levels": 8.11}, {"member": "OsCl (X = Cl)", "BEB on Hartree–Fock's levels": 9.01, "BEB on G₀W₀'s levels": 11.1}, {"member": "OsBr (X = Br)", "BEB on Hartree–Fock's levels": 10.1, "BEB on G₀W₀'s levels": 12.1}, {"member": "OsI (X = I)", "note": "In r²SCAN-D4, OsI slid away from the electronic state that it started in.", "BEB on Hartree–Fock's levels": 11.9, "BEB on G₀W₀'s levels": 13.4}, {"member": "Os(OH) (X = OH, hydroxo)", "BEB on Hartree–Fock's levels": 7.5, "BEB on G₀W₀'s levels": 9.53}], "agreement": {"BEB on G₀W₀'s levels against BEB on Hartree–Fock's levels": {"on_each_member's_sign": {"agree": 8, "disagree": 0}, "on_each_pair's_order": {"agree": 27, "disagree": 1}, "mean_difference": 1.97, "mean_absolute_difference_as_percent_of_the_mean_size": 20.2, "mean_absolute_difference_in_changes_between_members_as_percent_of_their_mean_size": 12.0}}}, {"quantity": "the mean static electronic polarisability, in Å³", "methods_and_checks": ["ωB97M-V without its VV10 term, in PySCF, with all electrons in x2c-TZVPPall and diffuse functions. The polarisability is the electronic part alone, from the dipole in small static fields. The check that follows covers only the members that are marked as within it. On 16 measured polarisabilities (of hydrides, halides, three metallocenes and OsO4), ωB97M-V is off by a mean of 0.31 Å³ (3.6%), which passes the limit of 6% that was set beforehand, as do its trends."], "members": [{"member": "OsCp (X = Cp)", "note": "It has no value, since the dipole didn't change linearly with the field. OsCp keeps 2 imaginary modes, of up to 76i cm⁻¹, which pushing the atoms that way didn't remove."}, {"member": "OsH (X = H)", "ωB97M-V": 7.64}, {"member": "OsMe (X = Me)", "ωB97M-V": 10.6}, {"member": "OsF (X = F)", "ωB97M-V": 7.5}, {"member": "OsCl (X = Cl)", "note": "It has no value, since the dipole didn't change linearly with the field."}, {"member": "OsBr (X = Br)", "note": "It has no value, since the dipole didn't change linearly with the field."}, {"member": "OsI (X = I)", "note": "It has no value, since the dipole didn't change linearly with the field. In r²SCAN-D4, OsI slid away from the electronic state that it started in."}, {"member": "Os(OH) (X = OH, hydroxo)", "ωB97M-V": 8.61}]}]}